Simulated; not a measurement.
{"material": "amorphous In₁₀Sb₈Te₈₂", "family": "selector and phase-change alloys", "design": {"base": "Te", "second": "In", "second_percent": 10, "third": "Sb", "third_percent": 8, "fourth": null, "fourth_percent": 0}, "nominal_atomic_percent": {"In": 10.0, "Sb": 8.0, "Te": 82.0}, "method": "One cell of this glass. A learned potential (a NEP) made a melt of about 100 atoms at 1400 K. The DFT code then cooled it on r²SCAN+rVV10's own forces, from 1200 to 300 K at 14 K/ps under 0.3 GPa, at Γ, with large-core PAW datasets, a cutoff of 300 eV, a smearing of 0.15 eV, steps of 12 fs and a loose convergence of the electrons. It then relaxed the atoms and the volume at 0 K, with its usual datasets. One cell's values scatter about the glass's. The load was chosen to bring six trial glasses near their measured densities when a learned potential cooled them. So fast a quench leaves more disorder than a real glass has, and the composition may really crystallise or unmix. The DFT code calculated the cells in r²SCAN+rVV10 at Γ, without spin. A cell counts as relaxed if no force is over 0.15 eV/Å. A learned potential proposes how the ions follow a strain or a field, and directions in which it slides are pinned. That can leave one cell's modulus a fifth too high. The moduli are Voigt's averages, an upper bound. Neighbours are counted within 0.4 Å of the sum of their covalent radii but not across four-membered rings, and their means are over the atoms. The mean bond length averages each kind of bond's median. The formation energy is from the elements' crystals, in the same build and at the same cutoff but on their own k-meshes, with no correction. The electrons' responses are plain r²SCAN's. ε∞ and the Born charges are by perturbation theory, on a shifted 2×2×2 mesh. The spectrum is the DFT code's, of independent electrons on a 2×2×2 mesh, with the empty bands raised by HSE06's shift. Tauc's line is fitted where α is 100,000 to 400,000 per cm. The index is at 1550 nm, from that spectrum alone. The index leaves out the defects' absorption, below the Tauc gap or under 0.25 eV in r²SCAN. From that cut up to the foot of the range of Tauc's fit, or to 0.2 eV above the cut if that is higher, ε₂ is capped by a curve of Tauc's form, (1 − cut/E)², which is scaled to meet the spectrum there, so that ε₂ falls to zero with no step. That shape is a choice. The cut, and the share of ε₂ that the cap keeps, are the whole glass's. A nearly gapless cell's index can be a fifth from the others'. In plain r²SCAN this cell's gap is 0.55 eV at Γ, but 0.41 eV on the spectrum's mesh, so a gap at Γ overstates its band gap.", "check_against_measurements": "None of these values has been checked against measurements.", "atoms_in_the_cell": {"In": 10, "Sb": 8, "Te": 82}, "density_g_per_cm3": 5.662, "youngs_modulus_gpa": null, "mean_coordination": 2.54, "mean_bond_length_angstrom": 2.836, "formation_energy_ev_per_atom": -0.013, "static_dielectric_constant": 34.08, "refractive_index": 4.256, "tauc_gap_ev": 0.808, "bulk_modulus_gpa": null, "shear_modulus_gpa": null, "electronic_dielectric_constant": 16.204, "hse06_gap_between_levels_at_gamma_ev": 0.836, "failures": [], "structure_relaxed_by_dft": {"cubic_cell_side_angstrom": 15.455, "positions_angstrom": {"In": [[6.086, 7.036, 6.848], [7.314, 10.043, 9.098], [1.978, 7.661, 7.011], [2.822, 4.187, 7.717], [11.091, 10.338, 10.305], [12.5, 0.47, 2.801], [2.641, 1.369, 1.234], [14.451, 5.703, 8.41], [4.368, 12.895, 9.03], [0.032, 7.359, 14.543]], "Sb": [[9.58, 13.211, 8.298], [14.846, 13.0, 9.328], [10.409, 1.547, 15.299], [2.906, 4.478, 13.186], [9.168, 1.328, 11.464], [10.998, 4.646, 3.063], [12.378, 2.592, 6.976], [7.984, 4.443, 14.058]], "Te": [[6.233, 3.753, 2.244], [6.964, 13.061, 15.41], [11.391, 13.405, 1.731], [9.368, 13.713, 14.188], [1.253, 15.321, 14.696], [8.139, 10.4, 0.533], [14.391, 5.397, 12.88], [11.227, 5.682, 6.002], [15.131, 11.538, 11.882], [13.859, 3.904, 2.095], [3.076, 12.283, 13.25], [14.376, 5.401, 5.609], [11.724, 14.735, 9.696], [1.776, 12.847, 7.955], [1.362, 1.795, 7.695], [2.289, 11.956, 4.255], [0.493, 8.938, 11.195], [12.42, 12.364, 4.285], [1.63, 6.164, 9.419], [1.431, 9.268, 2.889], [1.888, 13.257, 1.793], [4.524, 15.34, 2.779], [12.996, 15.185, 7.287], [14.774, 15.204, 4.275], [2.339, 5.068, 1.195], [8.313, 10.759, 3.415], [2.266, 0.541, 10.348], [14.409, 9.359, 4.252], [9.156, 4.14, 11.56], [8.203, 7.49, 8.648], [8.41, 13.532, 3.407], [0.438, 3.152, 13.466], [7.188, 7.292, 4.203], [1.817, 5.468, 5.266], [5.449, 6.974, 12.612], [9.804, 2.667, 8.118], [11.256, 11.034, 7.607], [4.391, 2.925, 15.048], [7.772, 1.134, 13.931], [6.144, 1.263, 9.035], [11.462, 7.781, 13.622], [5.569, 11.427, 12.538], [11.661, 1.017, 12.848], [12.36, 12.034, 12.156], [2.237, 8.721, 13.364], [13.048, 3.588, 9.531], [4.139, 3.345, 10.861], [9.557, 7.706, 0.947], [4.363, 6.471, 2.651], [6.961, 1.078, 2.135], [3.018, 1.058, 5.419], [10.377, 11.032, 14.396], [13.558, 8.394, 8.775], [13.527, 1.661, 0.482], [8.11, 7.234, 13.412], [8.728, 11.799, 10.826], [10.523, 4.383, 15.422], [15.402, 9.655, 6.831], [0.919, 2.015, 3.686], [8.092, 4.688, 4.287], [5.52, 4.277, 7.061], [5.379, 8.104, 0.7], [4.665, 10.212, 10.045], [10.44, 2.013, 3.915], [5.711, 5.634, 10.199], [4.159, 10.569, 1.047], [5.451, 13.298, 6.433], [10.518, 14.156, 5.384], [4.266, 9.165, 6.884], [0.182, 6.774, 1.876], [13.531, 9.346, 14.69], [15.133, 15.357, 10.896], [7.569, 11.536, 6.656], [3.511, 15.082, 13.003], [15.191, 11.55, 1.022], [11.859, 8.171, 2.442], [6.022, 14.448, 10.725], [11.086, 8.316, 5.09], [7.987, 0.861, 6.946], [4.961, 11.253, 3.625], [13.612, 13.559, 15.401], [11.431, 7.614, 10.767]]}}, "notes_on_the_results": {"why_null": "Values of youngs_modulus_gpa, bulk_modulus_gpa and shear_modulus_gpa that aren't known to be sound are left out."}, "run_times": ["melt and quench on a learned NEP in LAMMPS, and an anneal on PET-MAD-S 1.6, of which only 4 hot melts are used here, 6 runs (100 atoms): 915 to 988 s each on 4 vCPUs (AMD EPYC).", "r²SCAN+rVV10 dynamics in the DFT code, for one of a quench's four stages, 16 runs (100 atoms): 172 to 348 s each on one H100.", "r²SCAN+rVV10 relaxation, 4 runs (100 atoms): 113 to 807 s each on 8 vCPUs (AMD EPYC, Intel Xeon).", "r²SCAN optical spectrum and HSE06 levels in the DFT code, 4 runs (100 atoms): 138 to 276 s each on 16 vCPUs (AMD EPYC, Intel Xeon).", "r²SCAN+rVV10 elastic constants in the DFT code, with the ions' moves proposed by the learned potential PET-MAD-S 1.6, 4 runs (100 atoms): 189 to 322 s each on 16 vCPUs (AMD EPYC, Intel Xeon).", "r²SCAN response to a field in the DFT code, 3 runs (100 atoms): 27 to 46 s each on one H100.", "r²SCAN+rVV10 force constants in the DFT code, along moves proposed by the learned potential PET-MAD-S 1.6, 3 runs (100 atoms): 132 to 149 s each on 16 vCPUs (AMD EPYC, Intel Xeon)."]}